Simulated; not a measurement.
{"formula": "Mo4O11", "space_group": "Pmc2_1", "property": "vacancy", "of": {"defect": "O vacancy", "charge": 0}, "method": {"name": "r²SCAN+U (U = 2.7 eV on Mo) supercell, relaxed in a fixed cell", "program": "dft", "known_error": ""}, "notes": ["An element's sites are numbered in the order in which the structure lists them.", "The remaining notes are on the crystal's structure and ground state.", "r²SCAN+U can choose the wrong magnetic order, or give one to a crystal that really has none.", "With a U, an order of the d orbitals can distort a crystal far more than it really does."], "caution": "The crystal's structure or ground state is in some doubt; see the notes after the results.", "structure": {"cell": {"a": 5.52, "b": 13.681, "c": 24.67}, "sites": [["Mo", "2a", 0, 0.0268, 0], ["Mo", "2a", 0, 0.0595, 0.3522], ["Mo", "2a", 0, 0.1136, 0.7333], ["Mo", "2a", 0, 0.2086, 0.1155], ["Mo", "2a", 0, 0.2921, 0.6149], ["Mo", "2a", 0, 0.3887, 0.2319], ["Mo", "2a", 0, 0.4426, 0.8506], ["Mo", "2a", 0, 0.4719, 0.4982], ["Mo", "2b", 0.5, 0.0468, 0.1705], ["Mo", "2b", 0.5, 0.1368, 0.5555], ["Mo", "2b", 0.5, 0.1922, 0.9424], ["Mo", "2b", 0.5, 0.2219, 0.2919], ["Mo", "2b", 0.5, 0.2749, 0.7941], ["Mo", "2b", 0.5, 0.3113, 0.439], ["Mo", "2b", 0.5, 0.3685, 0.0602], ["Mo", "2b", 0.5, 0.4473, 0.6749], ["O", "2a", 0, 0.0337, 0.4228], ["O", "2a", 0, 0.0472, 0.8119], ["O", "2a", 0, 0.1164, 0.0512], ["O", "2a", 0, 0.2012, 0.6799], ["O", "2a", 0, 0.3023, 0.1786], ["O", "2a", 0, 0.3824, 0.5501], ["O", "2a", 0, 0.449, 0.3113], ["O", "2a", 0, 0.4643, 0.9214], ["O", "2b", 0.5, 0.0466, 0.6201], ["O", "2b", 0.5, 0.129, 0.2423], ["O", "2b", 0.5, 0.2071, 0.4808], ["O", "2b", 0.5, 0.22, 0.8721], ["O", "2b", 0.5, 0.2844, 0.3688], ["O", "2b", 0.5, 0.2985, 0.983], ["O", "2b", 0.5, 0.3589, 0.7401], ["O", "2b", 0.5, 0.4572, 0.1129], ["O", "4c", 0.2413, 0.3802, 0.4541], ["O", "4c", 0.2444, 0.372, 0.6455], ["O", "4c", 0.2443, 0.4646, 0.2117], ["O", "4c", 0.2446, 0.0468, 0.521], ["O", "4c", 0.2446, 0.1216, 0.9573], ["O", "4c", 0.2446, 0.215, 0.5833], ["O", "4c", 0.2462, 0.0394, 0.7142], ["O", "4c", 0.2479, 0.4565, 0.0184], ["O", "4c", 0.2502, 0.2024, 0.7758], ["O", "4c", 0.2542, 0.2942, 0.2716], ["O", "4c", 0.2564, 0.1203, 0.1483], ["O", "4c", 0.2566, 0.1292, 0.3369], ["O", "4c", 0.2567, 0.2938, 0.0813], ["O", "4c", 0.2574, 0.374, 0.8344]], "relaxed_in": "r²SCAN+U (U = 2.7 eV on Mo)", "starting_structure": "a measured one from the Crystallography Open Database"}, "values": {"formation_energy_with_its_atom_put_in_its_element_eV": null, "element_as": null, "change_of_net_moment_muB": null}, "ground_state": {"method": "r²SCAN+U", "program": "dft", "energy_above_hull_meV_per_atom": 9, "magnetic_order": "ferrimagnetic"}, "notes_on_the_results": {"notes": ["Its energy isn't settled. The crystal itself has a lower form, into which the defect lets it relax. With the atom put back, the supercell of 240 atoms relaxes to 3 meV per atom under the crystal, or 0.71 eV in all. There O has moved furthest, by 0.29 Å, and to within 0.1 Å the space group is P1. In a metal, so small a gain may come from the sampling of k-points. It changes the moments of atoms over 5.3 Å away by up to 0.5 μB, so the supercell has left the crystal's magnetic state. In a supercell of 240 atoms that repeats every 11.0 Å, the calculation gave 3.22 eV for the vacancy on O18, against O₂'s fitted energy. The vacancy is set against the supercell relaxed without it, which lies 0.71 eV under the undistorted crystal. The cell's net moment changed by −2.29 μB. A lone vacancy's energy in this crystal may be very different, so nothing here counts as a value. A learned potential (PET-OMat) finds the crystal itself ready to distort, as DFT does, so DFT started from the undistorted crystal. Other minima weren't looked for, and one may be lower.", "The remaining notes are on the crystal's structure and ground state.", "The crystal's relaxation began in space group Pnma with 60 atoms in the primitive cell, and didn't keep that symmetry.", "Another structure of this formula, one from the Materials Project in space group Pc, lies 5 meV per atom below the crystal.", "The crystal comes out as a metal with its U, which suits insulators: a U favours moments, and an order of charges or orbitals that would open a gap can be missed."]}, "run_times": {"this_property": ["Choice of a supercell: 1 s on 16 vCPUs (AMD EPYC).", "The learned potential PET-OMat, relaxations of a supercell with a vacancy (239 atoms, 30 defect positions): 28 min on 16 vCPUs (AMD EPYC).", "r²SCAN+U relaxation in a fixed cell, 30 runs (239 atoms, 6 k-points, spin-polarised): from 23 min (13 steps) to 88 min (38 steps) on 32 vCPUs, summing to 23 h.", "r²SCAN+U single point, 2 runs (spin-polarised): 7.1 min (120 atoms, 96 k-points) and 38 min (239 atoms, 48 k-points) on 32 vCPUs.", "r²SCAN+U single point (120 atoms, 12 k-points, spin-polarised): 3.6 min on 16 vCPUs (AMD EPYC).", "r²SCAN+U single point, 2 runs (48 k-points, spin-polarised): 59 min (239 atoms) and 63 min (240 atoms) on 32 vCPUs (Intel Xeon).", "r²SCAN+U relaxation in a fixed cell (240 atoms, 6 k-points, spin-polarised, 18 steps): 23 min on 32 vCPUs (AMD EPYC).", "Together these used 836 vCPU-hours.", "Its runs, timed or not, include those on the perfect crystal, but not any shared ones behind its element's energy."]}}